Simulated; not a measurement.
{"formula": "Sr2FeCuSn4", "space_group": "Amm2", "property": "altermagnetism and spin splitting", "method": {"name": "r²SCAN", "program": "dft", "known_error": "Its classing of a given order agreed with a second analysis for all 137 antiferromagnets in our tests, so it is as sure as the calculated order and structure."}, "notes": ["The values leave out spin–orbit coupling.", "The remaining notes are on the crystal's structure and ground state.", "r²SCAN puts the magnetic metals Cr, Fe and Co too low in energy beside many of their compounds, so one that has been made can seem unstable, most of all where that element is among its competing phases.", "r²SCAN can give a metal moments that are too large, or that the real one lacks, and can choose the wrong order."], "values": {"is_altermagnet": false, "largest_spin_moment_within_a_sphere_μB": 2.78}, "structure": {"cell": {"a": 4.539, "b": 4.688, "c": 19.43}, "sites": [["Sr", "2a", 0, 0, 0], ["Sr", "2b", 0.5, 0, 0.2151], ["Fe", "2a", 0, 0, 0.7881], ["Cu", "2b", 0.5, 0, 0.4343], ["Sn", "2a", 0, 0, 0.3599], ["Sn", "2a", 0, 0, 0.6542], ["Sn", "2b", 0.5, 0, 0.5659], ["Sn", "2b", 0.5, 0, 0.8605]], "relaxed_in": "r²SCAN", "starting_structure": "a calculated one from the Open Quantum Materials Database"}, "ground_state": {"method": "r²SCAN", "program": "dft", "energy_above_hull_meV_per_atom": 96, "magnetic_order": "antiferromagnetic"}, "notes_on_the_results": {"notes": ["In the calculated order, spins are parallel out to 4.54 Å, and opposed in all of the Fe–Fe pairs at 4.69 Å and in all at 6.53 Å. The real crystal's pattern can be another.", "It isn't an altermagnet, since a translation takes one spin's atoms to the other's, which makes the two spins' bands the same at every k-point. None of the orders that were searched is one."]}}